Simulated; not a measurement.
{"formula": "BaGa2Ge2O8", "space_group": "P2_1/c", "property": "relaxed structure and ground state", "method": {"name": "r²SCAN+D3", "program": "dft", "in_general": "The crystal is relaxed with density functional theory in a plane-wave PAW code, using r²SCAN+D3, with spin. That is r²SCAN, a meta-GGA functional, with the D3(BJ) correction for dispersion forces. DFT starts from a learned potential's guess (PET-MAD or PET-OMat) where that lies near the starting structure, and from the starting structure too where the guess goes far. A few collinear magnetic orders are tried wherever a moment survives, and the relaxation keeps the starting symmetry unless such an order lowers it. All this is at 0 K, for perfectly ordered crystals, without zero-point energy, spin–orbit coupling or a Hubbard U. D3 adds an attraction between pairs of atoms, whose strength goes by their elements and their numbers of neighbours. It is used with Becke–Johnson damping and without its three-body term. D4 has one, but its pair terms differ too, since they depend on charges and have other fitted numbers. In the binding between layers, chains or molecules, that difference outweighed the triples in about half of 38 crystals that we compared. For some elements the pairs' strength can change abruptly with the number of neighbours, which put steps of up to 75 meV per atom in the energies of their measured crystals as we scaled the cells. Such steps turned up with Cr, Mn, Fe, Co, Ni, Ge, Mo, Tc, Ru, Pd, In, Sn, W, Re, Tl and Pb, though seldom with some of them."}, "notes": ["The dispersion term of r²SCAN+D3 can change abruptly with an atom's number of neighbours. As we scaled measured crystals' cells, this put steps of up to 5 meV per atom in the energies of some with Ge. We didn't check this crystal or its elements' references for such a step. One could make its cell and energy wrong."], "values": {"volume_Å3_per_atom": 15.57, "density_g_per_cm3": 4.51, "formation_energy_eV_per_atom": -2.233, "band_gap_eV": 4.14, "least_direct_gap_eV": 4.14, "magnetic_order": "none"}, "structure": {"cell": {"a": 8.796, "b": 9.919, "c": 9.282, "beta": 90.28}, "sites": [["Ba", "4e", 0.25, 0.0892, 0.1124], ["Ga", "4e", 0.0726, 0.6925, 0.0597], ["Ga", "4e", 0.432, 0.079, 0.7313], ["Ge", "4e", 0.0634, 0.0827, 0.7376], ["Ge", "4e", 0.4376, 0.6966, 0.0631], ["O", "4e", 0.0027, 0.0792, 0.3006], ["O", "4e", 0.0606, 0.6325, 0.6241], ["O", "4e", 0.0646, 0.19, 0.5898], ["O", "4e", 0.2444, 0.0896, 0.8175], ["O", "4e", 0.2611, 0.6438, 0.001], ["O", "4e", 0.4276, 0.1883, 0.5746], ["O", "4e", 0.4401, 0.635, 0.6216], ["O", "4e", 0.4968, 0.0918, 0.2968]], "relaxed_in": "r²SCAN+D3", "starting_structure": "a measured one from the Crystallography Open Database", "before_relaxation": {"space_group": "P2_1/c", "cell": {"a": 8.77, "b": 9.903, "c": 9.349, "beta": 90.36}, "sites": [["Ba", "4e", 0.2498, 0.0882, 0.1088], ["Ga", "4e", 0.07, 0.6933, 0.0609], ["Ga", "4e", 0.433, 0.0795, 0.7306], ["Ge", "4e", 0.0633, 0.0821, 0.7352], ["Ge", "4e", 0.4376, 0.6963, 0.0633], ["O", "4e", 0.0068, 0.0789, 0.3026], ["O", "4e", 0.058, 0.6343, 0.6239], ["O", "4e", 0.0625, 0.1928, 0.589], ["O", "4e", 0.2442, 0.0867, 0.8146], ["O", "4e", 0.2581, 0.6471, 0.0056], ["O", "4e", 0.4311, 0.1907, 0.5769], ["O", "4e", 0.442, 0.6352, 0.6218], ["O", "4e", 0.4938, 0.0883, 0.301]]}}, "measured": ["Measured at an unlisted temperature: a = 8.770 Å, b = 9.903 Å, c = 9.349 Å and β = 90.36° (Calleri and Gazzoni, Acta Crystallographica B 32, 1196, 1976; COD 2106905). The relaxed volume is 0.3% smaller. In the measured cell, the relaxed fractional coordinates put every atom within 0.06 Å of its measured place."], "notes_on_the_results": {"notes": ["Relaxed BaGa₂Ge₂O₈: space group P2_1/c, 52 atoms in the primitive cell, 15.57 Å³ per atom, 4.51 g/cm³", "Neighbours: Ba has 7 O at 2.73 to 2.80 Å [2 more O at 3.52 Å]. Ga1 and Ga2 have 4 O at 1.81 to 1.85 Å [GaO₄ tetrahedron, angles 100 to 116°]. Ge1 and Ge2 have 4 O at 1.73 to 1.76 Å [GeO₄ tetrahedron, angles 102 to 115°]. O1, O2, O3, O4, O6, O7 and O8 have 1 Ge at 1.74 to 1.76 Å, 1 Ga at 1.81 to 1.85 Å (Ge–O–Ga 121 to 129°) and 1 Ba at 2.73 to 2.80 Å. O5 has 1 Ge at 1.73 Å and 1 Ga at 1.81 Å (Ge–O–Ga 130°). The shortest Ga–Ge distance is 3.14 Å, Ba–Ge 3.53 Å and Ba–Ga 3.56 Å.", "Formation energy: −2.233 eV per atom, from bcc Ba (space group Im-3m), α-Ga (space group Cmce), Ge (space group Fd-3m) and O₂ molecules.", "Magnetism: no moments survive from a start with parallel spins.", "Band gap (r²SCAN+D3): 4.14 eV, direct, at Γ."]}, "run_times": {"this_calculation": ["The learned potential PET-MAD, first guess at the structure, which DFT may not use (52 atoms): 20 s on 4 vCPUs (AMD EPYC).", "r²SCAN+D3 single point, 2 runs (52 atoms): 26 s (54 k-points) and 41 s (16 k-points, spin-polarised) on 16 vCPUs (Intel Xeon).", "r²SCAN+D3 relaxation (52 atoms, 16 k-points, 6 steps): 38 s on 16 vCPUs (Intel Xeon).", "r²SCAN+D3 single point with band energies, 2 runs (52 atoms, 16 k-points): 29 s (bands at 5 k-points) and 42 s (bands at 59 k-points) on 16 vCPUs.", "s-dftd3, D3 dispersion energies at several volumes (52 atoms): 1 s on 4 vCPUs (AMD EPYC).", "Together these used 48 vCPU-minutes."]}}